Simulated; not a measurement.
{"formula": "Na2CuMnCl6", "space_group": "P1", "property": "effective masses", "method": {"name": "r²SCAN+U without spin–orbit coupling or phonons, as the bare bands' conductivity masses, averaged over each edge's carriers at 300 K", "program": "The DFT code and BoltzTraP2 26.3.1"}, "notes": ["A carrier's mass is the harmonic mean over directions.", "The distance to the next band is the least at one k-point, among the states within 0.1 eV of the edge.", "A density-of-states mass is that of one band with both spins which would hold as many carriers.", "The moments are held in their order, which a real crystal may have lost at 300 K. Another order, even of nearly the same energy, can halve or double a heavy mass.", "Values are capped at 50 mₑ. A heavier mass is only rough, and the interpolation's noise can make it far too light.", "These masses can depend strongly on the U, and with the same U two codes differed by a quarter in one of our tests. Real carriers in such a crystal may hop as small polarons, which are left out.", "Coordinates of k are in the reciprocal axes of the conventional cell.", "The remaining notes are on the crystal's structure and ground state.", "r²SCAN binds monovalent Cu in halides too weakly against divalent Cu and the metal, by 0.3 to 0.5 eV for each Cu atom in our tests against measurement. So it makes the real CuCl, CuBr and CuI unstable, and halides with less Cu too stable.", "r²SCAN+U can choose the wrong magnetic order, or give one to a crystal that really has none."], "caution": "Some of these results are doubtful; see the notes after them.", "values": {"electron_mass_mₑ": 16, "electron_masses_by_direction_mₑ": {"along [110]": 7.2, "at 18° from c": 27, "at 28° from the normal to the bc plane": "over 50"}, "electron_density_of_states_mass_mₑ": 11, "effective_density_of_conduction_states_at_300_K_per_cm3": 9.3e+20, "conduction_bottom_at": "near k = (0.33, 0.27, 0.49)", "distance_to_the_next_conduction_band_of_its_spin_eV": 3.76, "distance_to_the_conduction_bottom_of_the_other_spin_eV": 3.72, "hole_mass_mₑ": 11, "hole_masses_by_direction_mₑ": {"at 6° from c": 5.8, "at 13° from b": 12, "at 12° from the normal to the bc plane": "over 50"}, "hole_density_of_states_mass_mₑ": 7.2, "effective_density_of_valence_states_at_300_K_per_cm3": 4.9e+20, "valence_top_at": "Γ", "distance_to_the_next_valence_band_of_its_spin_eV": 0.02, "distance_to_the_valence_top_of_the_other_spin_eV": 0.48}, "structure": {"cell": {"a": 6.421, "b": 6.434, "c": 7.533, "alpha": 89.48, "beta": 65.73, "gamma": 62.43}, "sites": [["Na", "1a", 0, 0, 0], ["Na", "1a", 0.0028, 0.4925, 0.4937], ["Cu", "1a", 0.6492, 0.6654, 0.009], ["Mn", "1a", 0.344, 0.3057, 0.9701], ["Cl", "1a", 0.1811, 0.2477, 0.7474], ["Cl", "1a", 0.2045, 0.0821, 0.2214], ["Cl", "1a", 0.5082, 0.5777, 0.7926], ["Cl", "1a", 0.5088, 0.428, 0.1977], ["Cl", "1a", 0.7842, 0.8956, 0.7961], ["Cl", "1a", 0.8641, 0.6851, 0.1878]], "relaxed_in": "r²SCAN+U (U = 1.7 eV on Mn)", "starting_structure": "a calculated one from the Alexandria database"}, "ground_state": {"method": "r²SCAN+U", "program": "dft", "energy_above_hull_meV_per_atom": 37, "magnetic_order": "ferrimagnetic", "kind_of_order_is_decided_in_this_method": false}, "notes_on_the_results": {"notes": ["Electrons, whose edge lies at a point near k = (0.33, 0.27, 0.49): 7.23 mₑ along [110], 26.9 at 18° from c and 110 at 28° from the normal to the bc plane, with a harmonic mean of 16.2. Their density-of-states mass, that of one band with both spins which would hold as many carriers as all their valleys do, is 11.1 mₑ. At the edge's own wavevector, the next band of its spin lies 5.25 eV higher. Among the states within 0.1 eV of the edge, that vertical distance falls to about 3.76 eV. The other spin's edge lies about 3.72 eV higher.", "Holes, whose edge lies at Γ: 5.85 mₑ at 6° from c, 11.7 at 13° from b and 59 at 12° from the normal to the bc plane, with a harmonic mean of 11.0. Their density-of-states mass, that of one band with both spins which would hold as many carriers as all their valleys do, is 7.24 mₑ. At the edge's own wavevector, the next band of its spin lies 0.09 eV lower. Among the states within 0.1 eV of the edge, that vertical distance falls to about 0.02 eV. The other spin's edge lies about 0.48 eV lower.", "The gap of these bands, 0.89 eV, is well under HSE06's, 2.22, but HSE06 can overstate the gaps of such compounds, so either may be the nearer.", "The remaining notes are on the crystal's structure and ground state.", "The crystal's relaxation began in space group R3 with 10 atoms in the primitive cell, and didn't keep that symmetry.", "The magnetic order is undecided, since an order that lay near or below parallel spins in rougher runs has no final run on this structure.", "The crystal has moments on Cu, which has no U, and in our tests on such compounds the gap in r²SCAN+U was typically a third of HSE06's."], "on_the_method": {"known_error": "We have no test on magnets or on bands as narrow as its electrons' and holes', whose masses depend strongly on the functional and the U, and whose real carriers often hop as small polarons."}}, "run_times": {"this_property": ["r²SCAN+U single point with band energies, 5 runs (10 atoms, 180 k-points, spin-polarised): from 31 s (bands at 1 k-point) to 76 s (bands at 141 k-points) on 16 vCPUs, summing to 4.1 min.", "BoltzTraP2, band interpolation and Boltzmann transport (10 atoms, 5 bands, 411 irreducible k-points): 3 s on 4 vCPUs (AMD EPYC).", "Together these used 66 vCPU-minutes."]}}